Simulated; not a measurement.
{"formula": "AuAsSe", "space_group": "P2_1/c", "property": "Mössbauer parameters", "of": {"nucleus": "197Au"}, "method": {"name": "r²SCAN+rVV10", "program": "dft", "known_error": "Those of linear gold(I) were 11 to 38% too small, and those of square-planar gold(III) up to 1.9 mm/s off, most of all where the measured one is near zero."}, "notes": ["Spin–orbit coupling is left out, which can move the gradients at and beside Au. In our tests it moved some heavy elements' by next to nothing, and Bi's in Bi₂Se₃ by over half.", "The remaining notes are on the crystal's structure and ground state.", "The crystal lies 21 meV per atom above another structure of this formula, one from our own calculations in space group Pbca."], "caution": "The crystal's structure or ground state is in some doubt; see the notes after the results.", "structure": {"cell": {"a": 5.953, "b": 8.196, "c": 5.944, "beta": 99.18}, "sites": [["Au", "4e", 0.2458, 0.0046, 0.2429], ["As", "4e", 0.3613, 0.1008, 0.6404], ["Se", "4e", 0.1704, 0.6044, 0.3292]], "relaxed_in": "r²SCAN+rVV10", "starting_structure": "a guess, made by putting other elements into another crystal's structure, and relaxing or resizing it with learned potentials"}, "values": {"sites": {"Au": {"isomer_shift_mm_per_s": null, "quadrupole_splitting_mm_per_s": 3.44, "Vzz_1e21_V_per_m2": 30.9, "asymmetry": 0.54, "Vzz_axis": "at 89° to its shortest bond (to As)"}}}, "ground_state": {"method": "r²SCAN+rVV10", "program": "dft", "energy_above_hull_meV_per_atom": 21, "magnetic_order": "none"}, "notes_on_the_results": {"notes": ["The parameters are for atoms at rest. Velocities are for the γ ray of 77.3 keV. The splitting has the sign of eQVzz, for the ground level's tabulated quadrupole moment Q of +547 mb (Stone, IAEA, INDC(NDS)-0833, 2021).", "At Au the isomer shift comes out as +2.40 mm/s.", "By Löwdin's projections in the DFT code, Au's d orbitals hold 9.54 electrons, and dxy + dx²−y² − (dxz + dyz)/2 − dz² is −0.26, with z along the axis of Vzz. These counts move charge from anions to cations, so they compare only between sites with like neighbours, and to about 0.03 electron. A positive imbalance makes Vzz more positive, but uneven p orbitals, which aren't counted, often outweigh it.", "The isomer shift is against a source in Pt, from the density at the nucleus by a straight line that is fitted to the measured shifts of 12 sites. It misses those by nearly a fifth of their range, so the shift isn't given as a value.", "The remaining notes are on the crystal's structure and ground state.", "In r²SCAN+rVV10, a gap as narrow as this crystal's is often half the real one, or less."]}, "run_times": {"this_property": ["r²SCAN+rVV10 single point with electric field gradients (12 atoms, 150 k-points): 40 s on 4 vCPUs (Intel Xeon).", "r²SCAN+rVV10 single point (12 atoms, 150 k-points): 16 s on 16 vCPUs (AMD EPYC).", "Together these used 6.9 vCPU-minutes."]}}